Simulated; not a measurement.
{"formula": "K2CN2", "space_group": "C2/m", "property": "Seebeck coefficient against doping and temperature", "of": {"carriers": "holes"}, "method": {"name": "Boltzmann equation at a constant relaxation time, on r²SCAN's bands with spin–orbit coupling", "program": "The DFT code and BoltzTraP2 26.3.1", "known_error": "In our only tests with gaps over 1 eV in r²SCAN, on three oxides and TiCoSb, whose gaps reach 2.2 eV, it fell short of all 14 measured coefficients, typically by a third."}, "notes": ["BoltzTraP2 interpolated the bands from 400 k-points that symmetry leaves distinct, and misses further points near the edges by about 1 meV.", "Each mass is that of one parabolic band with as many holes and the same conductivity or Seebeck coefficient.", "While one sign of carrier conducts, the coefficient depends on how the relaxation time changes with energy, and not on its length. The second set of values has scattering in proportion to the density of states, which in doped crystals missed measurements by more, nearly always falling short, and sometimes had the wrong sign.", "Doping only moves the Fermi level in the static crystal's bands, which is crude at 10²¹ per cm³. Phonon drag and polarons are left out, and whether the crystal can be so doped or so heated isn't calculated.", "The remaining notes are on the crystal's structure and ground state.", "The gap in r²SCAN is typically 20 to 30% too narrow, by our tests."], "caution": "Some of these results are doubtful; see the notes after them.", "values": {"net_doping_per_cm3": [1e+18, 1e+19, 1e+20, 1e+21], "seebeck_coefficient_microvolt_per_K": {"300 K": [753, 555, 357, 167], "600 K": [825, 626, 428, 232], "900 K": [862, 663, 465, 268]}, "seebeck_coefficient_with_scattering_by_density_of_states_microvolt_per_K": {"300 K": [701, 502, 307, 129], "600 K": [781, 583, 385, 190], "900 K": [825, 627, 429, 232]}, "seebeck_coefficient_by_axis_microvolt_per_K": {"best conducting": {"300 K": [755, 557, 360, 168], "600 K": [818, 619, 421, 223], "900 K": [847, 648, 450, 251]}, "second": {"300 K": [728, 530, 333, 147], "600 K": [875, 677, 480, 296], "900 K": [942, 744, 546, 351]}, "third": {"300 K": [748, 551, 358, 210], "600 K": [885, 687, 489, 296], "900 K": [929, 731, 532, 335]}}, "conductivity_over_relaxation_time_1e18_per_ohm_m_s": {"300 K": [0.0071, 0.071, 0.71, 6.8], "600 K": [0.0057, 0.057, 0.56, 5.4], "900 K": [0.0044, 0.044, 0.44, 4.2]}, "conductivity_over_relaxation_time_by_axis_1e18_per_ohm_m_s": {"best conducting": {"300 K": [0.019, 0.19, 1.9, 18], "600 K": [0.015, 0.15, 1.5, 14], "900 K": [0.011, 0.11, 1.1, 10]}, "second": {"300 K": [0.0019, 0.019, 0.18, 1.6], "600 K": [0.0016, 0.016, 0.15, 1.5], "900 K": [0.0017, 0.017, 0.17, 1.7]}, "third": {"300 K": [0.0004, 0.004, 0.039, 0.34], "600 K": [0.00042, 0.0042, 0.042, 0.43], "900 K": [0.00044, 0.0044, 0.045, 0.45]}}, "fermi_level_below_the_valence_band_top_eV": {"300 K": [-0.16, -0.1, -0.04, 0.03], "600 K": [-0.38, -0.26, -0.14, -0.02], "900 K": [-0.63, -0.45, -0.27, -0.08]}, "conductivity_mass_in_electron_masses": {"300 K": [4.0, 4.0, 4.0, 4.2], "600 K": [5.0, 5.0, 5.0, 5.2], "900 K": [6.4, 6.4, 6.4, 6.7]}, "seebeck_mass_in_electron_masses": {"300 K": [7.5, 7.5, 7.4, 7.2], "600 K": [6.5, 6.5, 6.5, 6.3], "900 K": [5.8, 5.8, 5.8, 5.6]}, "highest_power_factor_over_relaxation_time_1e10_W_per_m_K2_s": {"300 K": 19, "600 K": 29, "900 K": 30}, "doping_at_that_power_factor_per_cm3": {"300 K": 1e+21, "600 K": 1e+21, "900 K": 1e+21}, "seebeck_coefficient_at_that_power_factor_microvolt_per_K": {"300 K": 167, "600 K": 232, "900 K": 268}, "gap_of_these_bands_eV": 3.87}, "structure": {"cell": {"a": 5.784, "b": 5.686, "c": 5.74, "beta": 108.41}, "sites": [["K", "4i", 0.3239, 0, 0.7127], ["C", "2a", 0, 0, 0], ["N", "4i", 0.1606, 0, 0.2021]], "relaxed_in": "r²SCAN", "starting_structure": "a calculated one from the Materials Project"}, "ground_state": {"method": "r²SCAN", "program": "dft", "energy_above_hull_meV_per_atom": 0, "magnetic_order": "none"}, "notes_on_the_results": {"notes": ["The bands have a gap of 3.87 eV, against a gap of 3.87 eV without spin–orbit coupling.", "Within 0.3 eV of their top, the valence bands have maxima at Γ (one valley), at Γ (one valley, 0.15 eV lower) and at the zone-boundary point k = (0, 1, 0) (one valley, 0.25 eV lower). Here k is in the reciprocal axes of the conventional cell. Valleys with a barrier of under 15 meV between them count as one.", "The values without an axis are for grains of all orientations side by side. In so low a symmetry the axes are the conductivity's principal ones, which are found anew at each doping and temperature. It can conduct under 5% as well along the third as it does at best, so the coefficient there is of little use.", "The highest power factor is sought among the dopings of 10¹⁷ to 10²¹ per cm³ that give the coefficient the carriers' own sign, and leave the Fermi level within 0.5 eV of the gap. At 300, 600 and 900 K it is still rising at one of those limits.", "The remaining notes are on the crystal's structure and ground state.", "Learned potentials relaxed some other structures of this formula and put them higher, and DFT didn't calculate them, so one may still be lower."]}, "run_times": {"this_property": ["r²SCAN+SOC single point with band energies, 2 runs (5 atoms, 96 k-points): 8 s (bands at 138 k-points) and 9 s (bands at 262 k-points) on 16 vCPUs (AMD EPYC).", "r²SCAN+SOC single point with band energies (5 atoms, 96 k-points, bands at 32 k-points): 10 s on 4 vCPUs (AMD EPYC).", "BoltzTraP2, band interpolation and Boltzmann transport (5 atoms, 4 bands, 400 irreducible k-points): 10 s on 4 vCPUs (AMD EPYC).", "BoltzTraP2, band interpolation and search for valleys (5 atoms, 4 bands, 400 irreducible k-points): 7 s on 4 vCPUs (AMD EPYC).", "Together these used 6.3 vCPU-minutes."]}}